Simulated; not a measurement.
{"formula": "TlPHSe3", "space_group": "C2/m", "property": "band gap", "method": {"name": "HSE06, without phonons or spin–orbit coupling, but for the values that name the coupling", "program": "dft", "known_error": "In our tests on 150 semiconductors to which it gave 1 to 4 eV, HSE06 missed the measured gap by 0.3 eV on average, and was up to about 1 eV too narrow in ionic ones."}, "notes": ["The change that spin–orbit coupling makes to the gap is from HSE06 made self-consistent with it.", "Coordinates of k are in the reciprocal axes of the conventional cell."], "structure": {"cell": {"a": 12.255, "b": 7.271, "c": 6.881, "beta": 107.84}, "sites": [["Tl", "4i", 0.2055, 0, 0.7095], ["P", "4i", 0.4745, 0, 0.3272], ["H", "4g", 0, 0.2641, 0], ["Se", "4i", 0.2916, 0, 0.2039], ["Se", "8j", 0.0614, 0.2497, 0.2672]], "relaxed_in": "r²SCAN+rVV10", "starting_structure": "a calculated one from the Alexandria database"}, "values": {"band_gap_eV": 1.74, "gap_type": "indirect", "valence_top_at": "zone-boundary point k = (0, 0, 0.5)", "conduction_bottom_at": "Γ", "least_direct_gap_eV": 1.84, "least_direct_gap_at": "Γ", "band_gap_with_spin_orbit_eV": 1.72, "least_direct_gap_with_spin_orbit_eV": 1.82}, "ground_state": {"method": "r²SCAN+rVV10", "program": "dft", "energy_above_hull_meV_per_atom": 13, "band_gap_eV": 1.19, "band_gap_with_spin_orbit_eV": 1.19, "magnetic_order": "none"}, "run_times": {"this_property": ["HSE06 single point with band energies (12 atoms, 60 k-points, bands at 2 k-points): 40 s on 16 vCPUs (Intel Xeon).", "HSE06 single point (12 atoms, 18 k-points): 22 s on 16 vCPUs (Intel Xeon).", "HSE06+SOC single point (12 atoms, 18 k-points): 92 s on 16 vCPUs (Intel Xeon).", "Together these used 41 vCPU-minutes."]}}